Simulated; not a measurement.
{"formula": "TiFe4Si3", "space_group": "P4/mmm", "property": "band gap under pressure", "method": {"name": "r²SCAN, from cells of slightly less and more volume with the shape and atoms relaxed, at 0 K", "program": "dft", "known_error": "In our tests of r²SCAN on nine mostly stiff crystals without moments, the gap's dE/d ln V was on average 1.0 eV from the measured one and its dE/dP 7 meV per GPa, though a soft crystal's error per GPa can be many times that."}, "notes": ["The remaining notes are on the crystal's structure and ground state.", "In an intermetallic compound, boride, carbide or silicide of a transition metal, the gap in r²SCAN can be too wide as well as too narrow."], "caution": "Some of these results are doubtful; see the notes after them.", "structure": {"cell": {"a": 3.924, "c": 5.552}, "sites": [["Ti", "1a", 0, 0, 0], ["Fe", "4i", 0, 0.5, 0.2594], ["Si", "1b", 0, 0, 0.5], ["Si", "1c", 0.5, 0.5, 0], ["Si", "1d", 0.5, 0.5, 0.5]], "relaxed_in": "r²SCAN", "starting_structure": "a guess, made by putting other elements into another crystal's structure, and relaxing or resizing it with learned potentials"}, "values": {"gap_slope_with_pressure_meV_per_GPa": 1.4, "gap_slope_with_log_volume_eV": -0.37, "least_direct_gap_slope_with_log_volume_eV": -0.42, "hydrostatic_bulk_modulus_GPa": 264}, "ground_state": {"method": "r²SCAN", "program": "dft", "energy_above_hull_meV_per_atom": 0, "band_gap_eV": 0.17, "magnetic_order": "none"}, "notes_on_the_results": {"notes": ["With 1% less and more volume (steps of 0.01 in ln V), and the shape and atoms relaxed, the pressure changes by +2.69 and −2.58 GPa, which is a bulk modulus of 264 GPa. Each 1% of volume changes a by 0.33% and c by 0.33%.", "The r²SCAN gap changes by +4 meV when squeezed and by −4 meV when stretched, so dE/d ln V is −0.37 eV and dE/dP is 1.4 meV per GPa.", "The least direct gap changes by +4 meV when squeezed and by −4 meV when stretched, so its dE/d ln V is −0.42 eV and its dE/dP is 1.6 meV per GPa.", "A slope of under 1 eV in the volume is within the method's error, so even its sign is unsure."]}, "run_times": {"this_property": ["r²SCAN relaxation in a fixed cell, 5 runs (8 atoms, 490 k-points): from 10 s (1 step) to 16 s (3 steps) on 4 vCPUs (AMD EPYC), summing to 63 s.", "r²SCAN single point with band energies, 3 runs (8 atoms, 256 k-points, bands at 149 k-points): 12 s each on 4 vCPUs (AMD EPYC), summing to 36 s.", "Together these used 6.6 vCPU-minutes."]}}